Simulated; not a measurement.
{"formula": "US2I2", "space_group": "C2/m", "property": "band gap", "method": {"name": "HSE06, without phonons or spin–orbit coupling", "program": "dft", "known_error": "We have no test on such magnets, and in our tests on four magnetic dioxides of actinides HSE06 missed the measured gap by 0.3 eV on average."}, "notes": ["Whether the gap is direct is judged in the zone of the magnetic cell, which is twice as large as the crystal's primitive cell and folds its bands.", "Spin–orbit coupling, which is left out, splits a partly filled f shell, and may change this gap markedly.", "The remaining notes are on the crystal's structure and ground state.", "A partly filled 5f shell has several states in r²SCAN, and a calculation can end in one that is up to 0.1 eV per atom above the lowest, with another gap and another ranking of the magnetic orders.", "The ground state's moments on uranium are the spins alone, without the orbital moments that spin–orbit coupling brings. The real moments on uranium, and their order, may be quite different, or they may vanish.", "r²SCAN puts the filled 5f levels of uranium too high and the empty ones too low, so the real gap may be much wider than r²SCAN's, as it was by 1.5 to 2 eV in our tests of three dioxides.", "r²SCAN+rVV10 can choose the wrong magnetic order, or give one to a crystal that really has none."], "caution": "The crystal's structure or ground state is in some doubt; see the notes after the results.", "structure": {"cell": {"a": 7.605, "b": 12.923, "c": 7.604, "beta": 111.11}, "sites": [["U", "4g", 0, 0.1422, 0], ["S", "4i", 0.1219, 0, 0.2895], ["S", "4i", 0.2884, 0, 0.1272], ["I", "8j", 0.2422, 0.1894, 0.7465]], "relaxed_in": "r²SCAN+rVV10", "starting_structure": "a calculated one, made by putting other elements into a structure from the Materials Project or the Crystallography Open Database and relaxing it with the learned potential PET-OMat"}, "values": {"band_gap_eV": 2.64, "gap_type": "indirect", "least_direct_gap_eV": 2.7, "band_gap_with_spin_orbit_eV": null}, "ground_state": {"method": "r²SCAN+rVV10", "program": "dft", "energy_above_hull_meV_per_atom": 0, "band_gap_eV": 0.96, "band_gap_with_spin_orbit_eV": 0.87, "magnetic_order": "antiferromagnetic"}, "notes_on_the_results": {"notes": ["HSE06 with spin–orbit coupling isn't set up here for magnets. The change that the coupling makes in r²SCAN+rVV10 would leave a gap of 2.55 eV, but what it does to this partly filled shell there needn't hold in HSE06.", "The remaining notes are on the crystal's structure and ground state.", "Against the structure on which the magnetic orders were first compared, the lowest one's relaxation strains the crystal by up to 2.0% and shifts atoms by up to 0.08 Å."]}, "run_times": {"this_property": ["HSE06 single point with band energies, 2 runs (20 atoms, 12 k-points, bands at 8 k-points, spin-polarised): 12 to 16 min each on 32 vCPUs (Intel Xeon).", "PBEsol+U single point, 2 runs (20 atoms, 4 k-points, spin-polarised): 37 to 38 s each on 4 vCPUs.", "PBEsol+U search for the lowest filling of the orbitals (20 atoms, 4 k-points, spin-polarised, light settings): 4.2 min on 4 vCPUs (Intel Xeon).", "Together these used 16 vCPU-hours."]}}